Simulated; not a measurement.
{"formula": "CaMnTi(PO4)3", "space_group": "Cc", "property": "band gap and magnetic moments under pressure", "method": {"name": "r²SCAN+U (U = 1.7 eV on Mn and 1.4 eV on Ti), from cells of slightly less and more volume with the shape and atoms relaxed, at 0 K", "program": "dft", "known_error": "In our tests of r²SCAN on nine mostly stiff crystals without moments, the gap's dE/d ln V was on average 1.0 eV from the measured one and its dE/dP 7 meV per GPa, though a soft crystal's error per GPa can be many times that, and those tests say nothing of a magnet's slopes."}, "notes": ["The remaining notes are on the crystal's structure and ground state.", "In our tests on oxides, the gap in r²SCAN with a U missed measured ones by 0.5 eV on average, and was about as often too wide as too narrow.", "r²SCAN+U can choose the wrong magnetic order, or give one to a crystal that really has none.", "With a U, an order of the d orbitals can distort a crystal far more than it really does."], "caution": "Some of these results are doubtful; see the notes after them.", "values": {"gap_slope_with_pressure_meV_per_GPa": null, "gap_slope_with_log_volume_eV": null, "least_direct_gap_slope_with_log_volume_eV": null, "log_moment_slope_with_log_volume": 0.14, "hydrostatic_bulk_modulus_GPa": 128}, "structure": {"cell": {"a": 14.721, "b": 8.629, "c": 8.736, "beta": 123.98}, "sites": [["Ca", "4a", 0, 0.2443, 0], ["Mn", "4a", 0.1394, 0.2443, 0.4341], ["Ti", "4a", 0.3457, 0.2515, 0.0526], ["P", "4a", 0.0957, 0.3924, 0.7338], ["P", "4a", 0.2445, 0.0448, 0.2479], ["P", "4a", 0.3866, 0.3956, 0.7403], ["O", "4a", 0.0032, 0.3118, 0.7381], ["O", "4a", 0.083, 0.4335, 0.2304], ["O", "4a", 0.0902, 0.3471, 0.5607], ["O", "4a", 0.1673, 0.1537, 0.2646], ["O", "4a", 0.1719, 0.0385, 0.5678], ["O", "4a", 0.2027, 0.3343, 0.9118], ["O", "4a", 0.2834, 0.3355, 0.5692], ["O", "4a", 0.3079, 0.064, 0.917], ["O", "4a", 0.3319, 0.145, 0.2486], ["O", "4a", 0.3928, 0.3554, 0.9187], ["O", "4a", 0.393, 0.4255, 0.2392], ["O", "4a", 0.4836, 0.3268, 0.7438]], "relaxed_in": "r²SCAN+U (U = 1.7 eV on Mn and 1.4 eV on Ti)", "starting_structure": "a calculated one from the Materials Project"}, "ground_state": {"method": "r²SCAN+U", "program": "dft", "energy_above_hull_meV_per_atom": 15, "band_gap_eV": 0.97, "magnetic_order": "ferromagnetic"}, "notes_on_the_results": {"notes": ["With 2% less and more volume (steps of 0.02 in ln V), and the shape and atoms relaxed, in the same magnetic order, the pressure changes by +2.64 and −2.47 GPa, which is a bulk modulus of 128 GPa. Each 1% of volume changes a by 0.31%, b by 0.34% and c by 0.29%, and the angles too.", "The r²SCAN+U gap changes by +33 meV when squeezed and by −22 meV when stretched. Those make no single slope. The squeezed side alone gives a dE/d ln V of −1.64 eV and the stretched side −1.11, and neither counts as a result.", "The least direct gap changes by +33 meV when squeezed and by −22 meV when stretched. Those make no single slope. The squeezed side alone gives a dE/d ln V of −1.64 eV and the stretched side −1.11, and neither counts as a result.", "The integral of the spin density's size, which is 0.23 μB per atom, changes by −0.26% when squeezed and by +0.30% when stretched, so d ln m/d ln V is 0.14. The net moment doesn't change.", "Its elastic constants didn't settle whether the structure is mechanically stable, and these results are for it with its symmetry kept.", "The remaining notes are on the crystal's structure and ground state.", "The crystal's relaxation began in space group R3c with 36 atoms in the primitive cell, and didn't keep that symmetry.", "The gap depends on the magnetic order: on the k-points of the final runs in r²SCAN+U, an order with opposed spins at +3.6 meV per Mn has a gap about 0.4 eV wider than the given order's."]}, "run_times": {"this_property": ["r²SCAN+U relaxation in a fixed cell, 9 runs (36 atoms, 96 k-points, spin-polarised): from 2.3 min (5 steps) to 4.3 min (7 steps) on 16 vCPUs (AMD EPYC), summing to 31 min.", "r²SCAN+U single point with band energies, 3 runs (36 atoms, 96 k-points, bands at 32 k-points, spin-polarised): 73 to 84 s each on 16 vCPUs (AMD EPYC), summing to 3.9 min.", "Together these used 9.3 vCPU-hours."]}}